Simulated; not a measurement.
{"formula": "Ba3Au4Zn7", "space_group": "C2/m", "property": "relaxed structure and formation energy", "method": {"name": "r²SCAN", "program": "dft", "known_error": "On alloys and other crystals with few anions or none in our tests, it missed measured formation enthalpies by 0.05 eV per atom and volumes by 1.5% on average. Its competing phases and elements may have used any of our builds. Put on one zero, their energies agreed within 0.13 meV per atom in nine of ten, but about one magnetic run in fifty ended in another state."}, "notes": ["DFT took every step of the relaxation. No distortion of lower symmetry was looked for, except any that an order of spins or orbitals brings, so the crystal may be unstable against one.", "The values with spin–orbit coupling rest on a further run, with no atom moved. All the others leave it out.", "The hull is built from a list of measured and predicted phases of these elements, in the same method. Most of those were relaxed by a learned potential and then loosely by DFT, which in a few left the potential's cell as it was.", "In our tests the cohesive energies of 22 transition metals missed by 0.4 eV per atom on average, and a compound carries its elements' errors in proportion.", "The states at the Fermi level are averaged over about 0.1 eV.", "A label such as Ba1 counts that element's sites, in the structure's order.", "The formation energy is relative to bcc Ba, fcc Au and hcp Zn.", "Our list of phases has no other structure of this formula, so none was compared."], "caution": "Some of these results are doubtful; see the notes after them.", "structure": {"cell": {"a": 17.125, "b": 4.397, "c": 9.678, "beta": 119.83}, "sites": [["Ba", "2a", 0, 0, 0], ["Ba", "4i", 0.2919, 0, 0.3205], ["Au", "4i", 0.1233, 0, 0.8296], ["Au", "4i", 0.3673, 0, 0.7378], ["Zn", "2c", 0, 0, 0.5], ["Zn", "4i", 0.0988, 0, 0.3804], ["Zn", "4i", 0.3252, 0, 0.9891], ["Zn", "4i", 0.4909, 0, 0.3218]], "relaxed_in": "r²SCAN", "before_relaxation": {"source": "a calculated one from the Alexandria database", "space_group": "C2/m", "cell": {"a": 17.363, "b": 4.477, "c": 9.827, "beta": 120.66}, "sites": [["Ba", "2a", 0, 0, 0], ["Ba", "4i", 0.2927, 0, 0.3165], ["Au", "4i", 0.1241, 0, 0.8314], ["Au", "4i", 0.3643, 0, 0.7329], ["Zn", "2c", 0, 0, 0.5], ["Zn", "4i", 0.1045, 0, 0.3868], ["Zn", "4i", 0.3279, 0, 0.9886], ["Zn", "4i", 0.4899, 0, 0.3118]]}}, "values": {"formation_energy_eV_per_atom": -0.431, "energy_above_hull_meV_per_atom": 64, "cohesive_energy_eV_per_atom": 2.58, "band_gap_eV": 0.0, "states_at_fermi_level_per_eV_per_atom": 0.44, "unenhanced_sommerfeld_coefficient_mJ_per_K2_per_mol_of_atoms": 1.03, "density_g_per_cm3": 8.71, "volume_Å3_per_atom": 22.58, "magnetic_order": "none", "formation_energy_with_spin_orbit_eV_per_atom": -0.435, "band_gap_with_spin_orbit_eV": 0.0, "states_at_fermi_level_with_spin_orbit_per_eV_per_atom": 0.44, "dimensions_of_bonding": 3, "is_polar": false, "nearest_neighbours_Å": {"Zn–Zn": 2.48, "Au–Zn": 2.67, "Ba–Zn": 3.2, "Ba–Au": 3.26}, "neighbours": {"Ba1": "6 Zn (2 at 3.20 and 4 at 3.67 Å) and 6 Au (2 at 3.26 and 4 at 3.27 Å)", "Ba2": "5 Au (2 at 3.32, 2 at 3.34 and 1 at 3.58 Å) and 8 Zn at 3.37 to 3.63 Å", "Au1": "7 Zn at 2.67 to 3.30 Å and 3 Ba (1 at 3.26 and 2 at 3.34 Å)", "Au2": "4 Zn (2 at 2.67, 1 at 2.76 and 1 at 2.86 Å) and 5 Ba (2 at 3.27, 2 at 3.32 and 1 at 3.58 Å)", "Zn1": "6 Zn (2 at 2.48 and 4 at 2.75 Å) and 2 Au at 2.82 Å", "Zn2": "3 Zn (1 at 2.48 and 2 at 2.74 Å), 2 Au at 2.67 Å and 4 Ba (1 at 3.20, 2 at 3.37 and 1 at 3.63 Å) [1 more Au at 3.30 Å]", "Zn3": "4 Au (2 at 2.67, 1 at 2.86 and 1 at 3.00 Å), 1 Zn at 3.06 Å and 5 Ba (2 at 3.44, 1 at 3.53 and 2 at 3.67 Å) [2 more Zn at 3.47 Å]", "Zn4": "6 Zn at 2.74 to 3.31 Å, 3 Au (1 at 2.76 and 2 at 2.82 Å) and 2 Ba at 3.40 and 3.61 Å"}, "lowest_mixture_of_other_formulas": [{"formula": "Ba2Au3Zn", "space_group": "Fmmm", "share_of_atoms": 0.514, "formation_energy_eV_per_atom": -0.712, "structure_is_from": "OQMD"}, {"formula": "BaZn13", "space_group": "Fm-3c", "share_of_atoms": 0.4, "formation_energy_eV_per_atom": -0.216, "structure_is_from": "the Materials Project"}, {"formula": "BaAu2Zn3", "space_group": "Cmcm", "share_of_atoms": 0.086, "formation_energy_eV_per_atom": -0.493, "structure_is_from": "our own calculations"}], "energy_above_that_mixture_meV_per_atom": 64}, "notes_on_the_results": {"notes": ["Started from a learned potential's guess instead, DFT relaxes the crystal into another form, which isn't clearly lower.", "No lower state came from starting with parallel spins."]}, "run_times": {"relaxation_and_ground_state": ["The learned potential PET-MAD, first guess at the structure, which DFT may not use (14 atoms): 13 s on 4 vCPUs (AMD EPYC).", "r²SCAN single point, 4 runs (14 atoms): from 16 s (108 k-points, light settings) to 27 s (36 k-points, spin-polarised) on 4 vCPUs (Intel Xeon), summing to 89 s.", "r²SCAN single point, 6 runs (14 atoms): from 16 s (108 k-points, spin-polarised, light settings) to 31 s (120 k-points, spin-polarised, light settings) on 16 vCPUs (Intel Xeon), summing to 2.3 min.", "r²SCAN relaxation, 5 runs (14 atoms): from 15 s (48 k-points, 4 steps) to 72 s (120 k-points, 13 steps) on 16 vCPUs (Intel Xeon), summing to 3.1 min.", "r²SCAN single point with band energies (14 atoms, 144 k-points, bands at 218 k-points): 41 s on 16 vCPUs (Intel Xeon).", "r²SCAN single point with density of states (14 atoms, 81 k-points, 648-point k-mesh for the density of states): 18 s on 16 vCPUs (Intel Xeon).", "r²SCAN+SOC single point with density of states (14 atoms, 81 k-points, 648-point k-mesh for the density of states): 88 s on 16 vCPUs (Intel Xeon).", "Together these used 2.2 vCPU-hours."]}}